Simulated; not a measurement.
{"formula": "CaSbO3", "space_group": "R3", "property": "electric field gradients and quadrupole couplings", "method": {"name": "r²SCAN", "program": "dft", "known_error": "In our tests on 74 crystals, 83 quadrupole couplings of various elements lay typically 10% from the measured ones, and within 25% four times in five, though small ones can be far off."}, "notes": ["The gradients are for atoms at rest. Vzz is the tensor's principal value of largest size. A coupling is the size of eQVzz/h, for the isotope's tabulated quadrupole moment Q (Stone, IAEA, INDC(NDS)-0833, 2021). A site's number counts its element's sites in the structure's order.", "Spin–orbit coupling is left out, which can move the gradients at and beside Sb. In our tests it moved some heavy elements' by next to nothing, and Bi's in Bi₂Se₃ by over half.", "The remaining notes are on the crystal's structure and ground state.", "The gap in r²SCAN is typically 20 to 30% too narrow, by our tests."], "values": {"sites": {"Ca1": {"Vzz_1e21_V_per_m2": 0.76, "asymmetry": 0.0, "isotope": "43Ca", "quadrupole_coupling_size_MHz": 0.751, "highest_NQR_line_MHz": 0.161}, "Ca2": {"Vzz_1e21_V_per_m2": 0.61, "asymmetry": 0.0, "isotope": "43Ca", "quadrupole_coupling_size_MHz": 0.601, "highest_NQR_line_MHz": 0.129}, "Sb1": {"Vzz_1e21_V_per_m2": 2.51, "asymmetry": 0.0, "Vzz_axis": "along c", "isotope": "121Sb", "quadrupole_coupling_size_MHz": 33.0, "highest_NQR_line_MHz": 9.9}, "Sb2": {"Vzz_1e21_V_per_m2": -4.58, "asymmetry": 0.0, "Vzz_axis": "along c", "isotope": "121Sb", "quadrupole_coupling_size_MHz": 60.1, "highest_NQR_line_MHz": 18.0}, "O1": {"Vzz_1e21_V_per_m2": 8.15, "asymmetry": 0.66, "isotope": "17O", "quadrupole_coupling_size_MHz": 5.05, "highest_NQR_line_MHz": 1.41}, "O2": {"Vzz_1e21_V_per_m2": 5.98, "asymmetry": 0.58, "isotope": "17O", "quadrupole_coupling_size_MHz": 3.7, "highest_NQR_line_MHz": 1.05}}}, "structure": {"cell": {"a": 5.702, "c": 14.846}, "sites": [["Ca", "3a", 0, 0, 0], ["Ca", "3a", 0, 0, 0.2727], ["Sb", "3a", 0, 0, 0.4851], ["Sb", "3a", 0, 0, 0.784], ["O", "9b", 0.0703, 0.7327, 0.5519], ["O", "9b", 0.0801, 0.3774, 0.069]], "relaxed_in": "r²SCAN", "starting_structure": "a calculated one from the Open Quantum Materials Database"}, "ground_state": {"method": "r²SCAN", "program": "dft", "energy_above_hull_meV_per_atom": 136, "magnetic_order": "none"}, "notes_on_the_results": {"notes": ["By Löwdin's projections, Sb1's p orbital along the axis of Vzz holds 0.59 electrons, and the two across it 0.60 each on average; Sb2's p orbital along the axis of Vzz holds 0.60 electrons, and the two across it 0.55 each on average. These counts move charge from anions to cations, so they compare only between sites with like neighbours, and to about 0.03 electron. In our tests an imbalance of under 0.2 electron followed the gradient poorly."]}, "run_times": {"this_property": ["r²SCAN single point with electric field gradients (10 atoms, 320 k-points): 12 s on 4 vCPUs (AMD EPYC).", "r²SCAN single point (10 atoms, 320 k-points): 17 s on 4 vCPUs (AMD EPYC).", "Together these used 1.9 vCPU-minutes."]}}